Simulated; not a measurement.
{"formula": "Ti2CSb", "space_group": "R-3m", "property": "orbital make-up of the electronic states", "method": {"name": "r²SCAN, with Löwdin's projections of the states", "program": "our DFT code", "known_error": "In our tests on 61 crystals, our DFT code and VASP agreed within 0.05 eV on a centre and 1 point on a share nine times in ten, but another choice of orbitals often changes a share by 10 to 60% of itself, and typically moves a centre by 0.1 eV, or by 0.3 for an early metal's d and 0.7 for a metal's p."}, "notes": ["Our DFT code projects the states on free atoms' orbitals, made orthogonal by Löwdin's method, and our own script averages over energy, so counts and shares are approximate.", "A shell's centre is the mean energy of the middle 80% of its filled states, over all its element's atoms, and its marks are the means around their 10% and 90% points. Its count includes its share of the bonds, so a formally empty shell has one too.", "Energies are from the Fermi level, and states are counted down to −17 eV. A shell may have gaps between its marks, so its centre is a mean and needn't be a level. Weight in a distant band can pull a mark far out, and the centre too.", "Densities of states are of both spins, and are converged to about 5%, except beside narrow peaks and in dips. Those at the Fermi level are averaged over about 0.1 eV, so beside a steep edge they take in its tail.", "The rest of the states lies in shells that aren't named, such as most elements' outer s, or in no orbital, as between the atoms. Most metals' empty p shells aren't projected on, so their neighbours' counts and shares take in part of that weight.", "These states are calculated without spin–orbit coupling, which would split Sb 5p."], "values": {"filled_shells": {"Ti 3d": {"electrons_per_atom": 2.9, "centre_eV": -2.61, "lower_mark_eV": null, "upper_mark_eV": -0.3}, "C 2p": {"electrons_per_atom": 3.4, "centre_eV": -3.71, "lower_mark_eV": -5.1, "upper_mark_eV": -2.8}, "Sb 5s": {"electrons_per_atom": 1.7, "centre_eV": -10.02, "lower_mark_eV": -12.5, "upper_mark_eV": -5.1}, "Sb 5p": {"electrons_per_atom": 3.6, "centre_eV": -3.88, "lower_mark_eV": null, "upper_mark_eV": -1.2}}, "states_at_the_fermi_level_per_eV_per_atom": 0.76, "mean_states_per_eV_per_atom_in_ranges_from_the_fermi_level": {"−1.5 to 0 eV": 0.42, "−0.3 to 0 eV": 0.61, "0 to 0.3 eV": 1.06, "0 to 1.5 eV": 0.76}, "shares_at_the_fermi_level_percent": {"Ti 3d": 78, "Sb 5p": 13, "C 2p": 2, "Sb 5s": 1, "the rest": 6}, "states_at_the_fermi_level_per_eV_per_atom_of_its_element": {"Ti 3d": 1.19, "C 2p": 0.056, "Sb 5s": 0.029, "Sb 5p": 0.4}}, "structure": {"cell": {"a": 3.232, "c": 20.157}, "sites": [["Ti", "6c", 0, 0, 0.2807], ["C", "3a", 0, 0, 0], ["Sb", "3b", 0, 0, 0.5]], "relaxed_in": "r²SCAN", "starting_structure": "a calculated one from the Alexandria database"}, "ground_state": {"method": "r²SCAN", "program": "our DFT code", "energy_above_hull_meV_per_atom": 55, "magnetic_order": "none"}, "notes_on_the_results": {"notes": ["Part of Ti 3d lies far down, among the s bands, which pull its lower mark down to −6.9 eV, so that isn't given as a value.", "Part of Sb 5p lies far down, among the s bands, which pull its lower mark down to −7.7 eV, so that isn't given as a value.", "Within 1.5 eV of the Fermi level the density of states, per eV and atom and averaged over about 0.1 eV, is highest (1.12) at +0.20 eV. It stays above half of that from −0.42 to +0.72 eV. Within 1.5 eV of the Fermi level it is lowest (0.26) at −1.05 eV.", "The remaining notes are on the crystal's structure and ground state.", "Another structure of this formula, one from Alexandria in space group P6_3/mmc, lies 47 meV per atom below the crystal."]}, "run_times": {"this_property": ["Our DFT code, r²SCAN single point with density of states (4 atoms, 13×13×13 k-mesh, 24×24×24 k-mesh for the density of states): 17 s on 16 vCPUs (Intel Xeon)."]}}